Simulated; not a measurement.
{"property": "capture of carriers at a defect's level", "host": "monoclinic ZrO₂", "formula": "ZrO2", "space_group": "P2_1/c", "defect": "Mn on a site of Zr", "symbol": "Mn_Zr", "level": "(+1/0)", "series": ["Capture at the levels of Mn_Zr in monoclinic ZrO₂", "Capture at the (+1/0) level of Mn_Zr in monoclinic ZrO₂, alone and with a neighbouring defect", "Capture at the (+1/0) level of defects on a site of Zr in monoclinic ZrO₂", "Capture at the (+1/0) level of Mn on a cation's site, in several hosts"], "method": "Every value is calculated by DFT, and not measured, in our plane-wave PAW DFT code. Each is under its method's name: the screened hybrid HSE06; DD-r²SCAN, which is r²SCAN with a share of 1/ε∞ = 0.206 of unscreened exact exchange; the middle-range hybrid HISS; or plain r²SCAN, whose gap is too narrow. The cell has 144 sites, on r²SCAN's lattice, with one mean-value k-point and smooth cutoffs centred on 510 eV (HSE06 and HISS) and 540 eV (DD-r²SCAN and r²SCAN). Each charge's start came from a search of many sites, shapes and spins in r²SCAN and HSE06. HSE06 relaxed those starts. To find two states that a downhill path joins, one charge's structure is then given the other charge and relaxed. Each method relaxed both states at those spins, and followed each along the line through the minima, with closed shells kept unpolarised. Lower electronic states were searched for at both minima's structures, and not at the other points. The points take a looser SCF tolerance than the default, which moved a test's energy by under 0.2 meV. Where the carrier leaves its orbital on the defect, the difference of the two curves is extended as a straight line. Levels have Kumagai and Oba's correction (Phys. Rev. B 89, 195205), and count from that method's own band edges. The ions beyond the cell are added, as a second vibration that a point charge displaces, to the relaxation energies, Huang–Rhys factors, light, barriers and cross-sections. Cross-sections follow Alkauskas, Yan and Van de Walle (Phys. Rev. B 90, 075202), on each method's anharmonic curves. All take HSE06's electron–phonon coupling with the bands within 26 meV of the edge, uncorrected for the cell's charge, and a point charge's Sommerfeld factor at HSE06's harmonic mean mass. That analysis is by our own code. There is no spin–orbit coupling, dispersion term, vibrational entropy or narrowing of the gap by vibrations.", "lab_check": {"result": "This kind missed most of the marks that were set before it was compared with measurements. Only its levels passed. The figures are HSE06's, mostly for Si, Ge and GaN, and no gate oxide or silicon nitride was checked.", "levels": "Passed in HSE06 and DD-r²SCAN, and missed in the other two. 55 of 57 were found, and missed by 0.13 eV on average (10% of the gap), and by up to 0.67. DD-r²SCAN's missed by 0.13, HISS's by 0.18 and r²SCAN's by 0.28. Differences within a host missed by 0.14 eV, which is 90% of their mean size, though those over 0.2 eV had the right sign in 93% of pairs. The only three in oxides (Ga₂O₃ and ZnO) were all about 0.4 eV too shallow (34 to 71% of their depth). HSE06's gaps of GaN and AlN are 8% too narrow, and the other hybrids' 5 to 16% too wide. Oxides' gaps may be further off.", "relaxation_energies": "Missed. 20 were too large by 0.17 eV on average (53% of the measured mean), as an offset and not a factor, and the other hybrids' were larger still. In GaN about 0.07 eV of that comes from how the measured ones are defined. Changes within a host were good to 28%, and those over 0.1 eV had the right sign in 96% of pairs. Ten phonon energies were 37% too low, largely as they leave out the ions beyond the cell.", "light": "Missed. All 16 energies were too low, by 0.45 eV on average (17%; DD-r²SCAN's missed by 12% and HISS's by 11%) and by up to 1.3 in ZnO, though changes over 0.2 eV within a host all had the right sign. Ten widths in GaN were within 11% on average, but their order was unreliable.", "cross_sections": "Missed badly. 30 of 44 got a value. The 16 that release under three times their relaxation energy were off by a median factor of 10, and by up to 10⁵. The other 14 were off by a median factor of about 6,000, and by up to 10¹⁰ or more, nearly all too low, as were all 7 at attractive centres.", "barriers": "Missed. The cross-sections' own had a value for only 11, which missed by 0.02 eV on average, or as much as their size. Of the 16 classical barriers on the curves, 8 were under 0.1 eV, and the rest were 0.12 to 2.3 eV. So a high barrier or a small cross-section here doesn't show that the real capture is slow."}, "known_error": "A random sample, of 69 levels of 25 defects, was repeated in HSE06 in a cell about twice as large, at one k-point. In gaps over 2 eV the levels moved by 0.3% of the gap on average, the relaxation energies by 1.5% of their mean and the barriers by 5% of theirs. In narrower gaps those were 1.3%, 7% and 27%, the last mostly in a few cases. Cross-sections typically moved under twofold, but at worst by over 10⁵ (in Ge). By the later, fuller set of those repeats, about one in nine distances between the minima, and one in seven Huang–Rhys factors, moved by 10% or more. Searching 26 crossings in all coordinates changed their barriers by about 20% of their mean, and lowered 5 by over 0.1 eV. In a small cell, VASP's HSE06 repeated 172 sums of the two relaxation energies to 0.3% of their mean in the wider gaps, and to 0.5% in the narrower. In one more it ended in another electronic state, and was 55% higher. A barrier that rests on an extended curve is rough. Searching 47 defects again, with three times the random moves, found a state that was over 0.1 eV lower at 5 of their 154 stable charges (3%), all in oxides.", "definitions": "Q is the mass-weighted distance along the straight line from the higher charge's minimum (x = 0) to the lower's (x = 1). A charge's relaxation energy is its energy at the other's structure above its own minimum. Its phonon energy is from the cell's curvature along Q about that minimum, and its Huang–Rhys factor counts the phonons in its relaxation. A barrier on the curves is the least classical energy at which the two states meet, with the carrier at its band's edge. Tunnelling or a crossing off the line can make a real activation energy far lower, and a repulsive centre's field adds to it. Marcus's is (released − λ)²/4λ, for the mean relaxation energy λ, where the two are within twofold. A capture is inverted if it releases more than the final charge's relaxation energy. Light's energies are vertical ones, between the level and that band's edge. They're given where they lie in the gap and both charges keep the carrier on the defect, and don't show that it glows. A width is at half height, for a Gaussian. It takes one vibration along the line for all those in the cell, and so is narrower than they would give wherever soft and stiff ones both take part. A cross-section is for direct capture by many phonons alone, into one final structure, and is the coefficient over √(3kT/m), with the density-of-states mass. It leaves out capture through excited or hydrogen-like states, other vibrations, Auger capture and light, so a real one can be far larger. The carrier is taken to be in its band, though many oxides trap holes by themselves. A host's atom between the sites, with an empty site beside it, has sometimes just swung aside by about 1 Å, with its bonds whole. A small v is a vacancy.", "notes_with_values_in_HSE06_unless_they_name_another_method": ["In this host HSE06 traps a hole with no defect, about 0.18 eV from its band's edge. So a defect binds one only by as much as its level is deeper than that.", "Some of these results are doubtful; see the notes after them."], "band_gap_eV": {"HSE06": 5.29, "DD-r²SCAN": 6.01, "HISS": 6.14, "r²SCAN": 4.15}, "level_above_valence_band_eV": {"HSE06": 0.66, "DD-r²SCAN": 1.08, "HISS": 1.21, "r²SCAN": 0.02}, "distance_between_the_minima_u½Å": {"HSE06": 2.69, "DD-r²SCAN": 2.75, "HISS": 2.92, "r²SCAN": 1.9}, "longest_move_of_an_atom_Å": {"HSE06": 0.18, "DD-r²SCAN": 0.19, "HISS": 0.21, "r²SCAN": 0.12}, "part_of_each_relaxation_energy_from_ions_beyond_the_cell_eV": 0.27, "states": [{"charge": 1, "net_spin_μB": 4, "structure_in_HSE06": "One Mn lies 0.40 Å from a 7-fold site of Zr, with 6 O at 1.83 to 2.05 Å.", "relaxation_is_a_rough_one_from_an_extended_curve_in": "HSE06, DD-r²SCAN and r²SCAN", "relaxation_energy_eV": {"HSE06": 1.01, "DD-r²SCAN": 1.15, "HISS": 1.32, "r²SCAN": 0.65}, "phonon_energy_meV": {"HSE06": 32, "DD-r²SCAN": 33, "HISS": 33, "r²SCAN": 25}, "Huang_Rhys_factor": {"HSE06": 26.0, "DD-r²SCAN": 30.0, "HISS": 35.0, "r²SCAN": 18.0}}, {"charge": 0, "net_spin_μB": 3, "structure_in_HSE06": "One Mn lies 0.32 Å from a 7-fold site of Zr, with 6 O at 1.84 to 2.17 Å.", "relaxation_energy_eV": {"HSE06": 1.17, "DD-r²SCAN": 1.22, "HISS": 1.32, "r²SCAN": 0.82}, "phonon_energy_meV": {"HSE06": 33, "DD-r²SCAN": 33, "HISS": 33, "r²SCAN": 36}, "Huang_Rhys_factor": {"HSE06": 30.0, "DD-r²SCAN": 32.0, "HISS": 35.0, "r²SCAN": 18.0}}], "electron_capture": {"reaction": "Mn_Zr(+1) + e⁻ → Mn_Zr(0)", "centre": "attractive", "energy_released_eV": {"HSE06": 4.63, "DD-r²SCAN": 4.93, "HISS": 4.93, "r²SCAN": 4.14}, "barrier_rests_on_an_extended_curve_in": "HISS", "barrier_on_the_curves_eV": {"HSE06": "over 2.5", "DD-r²SCAN": "over 2.5", "HISS": "over 2.5"}, "Marcus's_barrier_eV": {"HSE06": "over 2.5", "DD-r²SCAN": "over 2.5", "HISS": 2.46, "r²SCAN": "over 2.5"}, "emitted_light_eV": {"HSE06": 3.46, "DD-r²SCAN": 3.71, "HISS": 3.61, "r²SCAN": 3.32}, "its_width_at_0_K_eV": {"HSE06": 0.54, "DD-r²SCAN": 0.54, "HISS": 0.55, "r²SCAN": 0.53}, "doubts_on_the_cross_section": "In HSE06 the capture releases over three times its relaxation energy, where one vibration gives far too little, and other routes usually take over. An attractive centre often captures much faster through its hydrogen-like states.", "direct_multiphonon_cross_section_at_300_K_cm²": {"HSE06": "under 1e-24", "DD-r²SCAN": "under 1e-24", "HISS": "under 1e-24", "r²SCAN": "under 1e-24"}, "in_HSE06": {"coupling_eV_per_u½Å": 0.0049, "coupling_taken_at": "Mn_Zr(+1)", "Sommerfeld_factor_at_300_K": 9.7}}, "hole_capture": {"reaction": "Mn_Zr(0) + h⁺ → Mn_Zr(+1)", "centre": "neutral", "energy_released_eV": {"HSE06": 0.66, "DD-r²SCAN": 1.08, "HISS": 1.21, "r²SCAN": 0.02}, "barrier_rests_on_an_extended_curve_in": "HSE06, DD-r²SCAN and r²SCAN", "barrier_on_the_curves_eV": {"HSE06": 0.04, "DD-r²SCAN": 0.0, "HISS": 0.0}, "Marcus's_barrier_eV": {"HSE06": 0.04, "DD-r²SCAN": 0.0, "HISS": 0.0, "r²SCAN": 0.17}, "absorbed_light_that_frees_the_carrier_eV": {"HSE06": 1.83, "DD-r²SCAN": 2.3, "HISS": 2.53, "r²SCAN": 0.83}, "doubts_on_the_cross_section": "A value over 1.3e-14 cm² passes what s-wave scattering allows at 300 K, so it only shows that the capture is very fast.", "direct_multiphonon_cross_section_at_300_K_cm²": {"HSE06": 1.3e-14, "DD-r²SCAN": 4.4e-14, "HISS": 4.3e-14, "r²SCAN": 5e-17}, "its_range_among_the_hybrids_in_decades": 0.5, "in_HSE06": {"coupling_eV_per_u½Å": 0.04, "coupling_taken_at": "Mn_Zr(+1)", "Sommerfeld_factor_at_300_K": 1.0, "coefficient_at_300_K_cm³_per_s": 8.1e-08, "cross_section_cm²": {"150 K": 1.5e-14, "450 K": 1.1e-14}, "its_activation_energy_near_300_K_eV": -0.01}}, "agreement_between_methods": {"the_level_lies": {"in the gap's lower half": "HSE06, DD-r²SCAN, HISS and r²SCAN"}, "the_lower_barrier_on_the_curves_is": {"the hole's": "HSE06, DD-r²SCAN, HISS and r²SCAN"}, "the_electron's_capture_is": {"inverted": "HSE06, DD-r²SCAN, HISS and r²SCAN"}, "the_hole's_capture_is": {"not inverted": "HSE06, DD-r²SCAN, HISS and r²SCAN"}, "range_of_λ_among_the_hybrids_as_percent_of_its_mean": 19}, "atoms_in_HSE06": {"orbital_that_takes_the_carrier": "By Löwdin's projections at x = 0.5 and one k-point, which can make like atoms differ, it has 67% on O5 (mostly p) and 8% on O1 (mostly p), and 2% on the half of the atoms that is furthest from the defect.", "bonds_and_near_distances_that_change_most_Å_from_+1_to_0": ["Zr2–O5 2.372 → 2.179", "O3–Mn1 1.880 → 2.035", "Zr1–O5 2.364 → 2.217", "O5–Mn1 2.046 → 1.922", "O6–Mn1 2.046 → 2.167", "Zr2–O7 2.098 → 2.198"], "columns": "atom | place at x = 0, in Å from the defect's middle | move to x = 1, in Å | moments at x = 0 and 1, in μB | Bader charges likewise", "nearest_atoms": ["Mn1 | 0.00 0.00 0.00 | -0.10 0.14 0.07 | 2.89 2.96 | 2.07 2.06", "O1 | -1.60 -0.88 0.02 | -0.04 0.00 -0.01 | 0.11 0.03 | -1.18 -1.21", "O2 | -0.70 0.80 -1.53 | -0.04 0.04 0.01 | 0.01 -0.02 | -1.20 -1.19", "O3 | 1.02 -1.29 -0.91 | -0.01 0.02 0.03 | -0.01 -0.01 | -1.27 -1.32", "O4 | 1.48 1.23 -0.53 | -0.01 0.04 -0.02 | 0.01 -0.01 | -1.31 -1.32", "O5 | -1.04 1.47 0.98 | 0.01 0.08 0.01 | 0.82 0.00 | -0.78 -1.25", "O6 | 0.71 -1.06 1.60 | -0.03 -0.03 0.07 | 0.00 -0.01 | -1.31 -1.33", "Zr1 | -0.34 2.39 3.04 | -0.01 -0.07 -0.09 | 0.01 0.00 | 2.72 2.72", "Zr2 | -2.94 2.85 0.74 | 0.14 -0.08 0.00 | 0.01 0.00 | 2.72 2.73", "O7 | -4.44 3.95 1.73 | 0.04 -0.03 0.00 | 0.00 0.00 | -1.38 -1.39"]}, "curves_in_HSE06": {"columns": "x | Q in u½Å | the cell's energy in eV above its own minimum, of Mn_Zr(+1) | of Mn_Zr(0). Brackets mark a point that the curve leaves out, as one charge's electrons are changing their state there or before it, and a dash one that wasn't obtained.", "points": ["-1.63 | -4.37 | 2.618 | 6.165", "-1.22 | -3.27 | 1.413 | 4.352", "-0.81 | -2.18 | 0.611 | 2.906", "-0.41 | -1.10 | 0.151 | 1.767", "0.00 | 0.00 | 0.000 | 0.901", "0.25 | 0.67 | 0.053 | 0.512", "0.50 | 1.34 | 0.205 | 0.231", "0.75 | 2.02 | 0.432 | 0.059", "1.00 | 2.69 | (0.646) | 0.000", "1.39 | 3.73 | (0.812) | 0.148", "1.77 | 4.77 | – | 0.615", "2.15 | 5.78 | – | 1.419", "2.53 | 6.80 | – | 2.624"]}, "host_crystal": {"primitive_cell_Å": ["5.1534 0.0000 -0.0098", "0.0000 5.2249 0.0000", "-0.8617 0.0000 5.2606"], "supercell_matrix": [[-1, -2, -1], [1, -2, 1], [-2, 1, 1]], "nearest_image_Å": 12.5, "means_over_directions_in_r²SCAN": {"optical_permittivity": 4.86, "static_permittivity": 20.1, "mean_longitudinal_optical_phonon_meV": 87}, "masses_of_one_band_and_valley_in_HSE06": {"electron": {"density_of_states": 3.1, "harmonic_mean": 1.4}, "hole": {"density_of_states": 3.3, "harmonic_mean": 2.6}}}, "notes_on_the_results": {"notes_with_values_in_HSE06_unless_they_name_another_method": ["In the search for starts Mn_Zr(+1) had another spin within 0.1 eV, so its spin is undecided.", "With no defect, this host traps two holes in HSE06 as an O–O bond, and this level is little deeper than that, if at all. "]}, "run_times": ["HSE06 relaxation and search for lower electronic states in our DFT code, 3 runs (144 atoms): 26 to 37 s each on one H100.", "HSE06 in our DFT code: both charges' relaxations, the points of both curves, and the searches for lower electronic states (144 atoms): 327 s on one H100.", "HSE06 relaxation of the perfect supercell, and band edges in the primitive cell, in our DFT code (144 atoms): 16 s on one H200.", "HSE06 electron–phonon couplings with the band edges in our DFT code (144 atoms): 159 s on one H100.", "DD-r²SCAN in our DFT code: both charges' relaxations, the points of both curves, and the searches for lower electronic states (144 atoms): 291 s on one H100.", "DD-r²SCAN relaxation of the perfect supercell, and band edges in the primitive cell, in our DFT code (144 atoms): 24 s on one H200.", "HISS in our DFT code: both charges' relaxations, the points of both curves, and the searches for lower electronic states (144 atoms): 297 s on one H100.", "HISS relaxation of the perfect supercell, and band edges in the primitive cell, in our DFT code (144 atoms): 33 s on one H200.", "r²SCAN in our DFT code: both charges' relaxations, the points of both curves, and the searches for lower electronic states (144 atoms): 1,049 s on 32 vCPUs (AMD EPYC 9755).", "r²SCAN relaxation of the perfect supercell, and band edges in the primitive cell, in our DFT code (144 atoms): 12 s on 32 vCPUs (AMD EPYC)."]}